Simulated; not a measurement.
{"formula": "Na2MnP2O7", "space_group": "P-1", "property": "band gap and magnetic moments under pressure", "method": {"name": "r²SCAN+U (U = 1.7 eV on Mn), from cells of slightly less and more volume with the shape and atoms relaxed, at 0 K", "program": "dft", "known_error": "In our tests of r²SCAN on nine mostly stiff crystals without moments, the gap's dE/d ln V was on average 1.0 eV from the measured one and its dE/dP 7 meV per GPa, though a soft crystal's error per GPa can be many times that, and those tests say nothing of a magnet's slopes."}, "notes": ["The remaining notes are on the crystal's structure and ground state.", "In our tests on oxides of divalent Mn or Ni, the gap in r²SCAN with a U was mostly too narrow, by up to 1.8 eV.", "r²SCAN+U can choose the wrong magnetic order, or give one to a crystal that really has none."], "structure": {"cell": {"a": 5.319, "b": 6.569, "c": 9.407, "alpha": 109.88, "beta": 95.32, "gamma": 106.5}, "sites": [["Na", "2i", 0.1275, 0.2827, 0.0367], ["Na", "2i", 0.349, 0.645, 0.7316], ["Mn", "2i", 0.0865, 0.0975, 0.3611], ["P", "2i", 0.2552, 0.6627, 0.3899], ["P", "2i", 0.4288, 0.8267, 0.1318], ["O", "2i", 0.0616, 0.7998, 0.4187], ["O", "2i", 0.1005, 0.406, 0.3303], ["O", "2i", 0.2644, 0.9878, 0.164], ["O", "2i", 0.2718, 0.0458, 0.8261], ["O", "2i", 0.3254, 0.6412, 0.9713], ["O", "2i", 0.3773, 0.6822, 0.2434], ["O", "2i", 0.4852, 0.744, 0.524]], "relaxed_in": "r²SCAN+U (U = 1.7 eV on Mn)", "starting_structure": "a calculated one from the Materials Project"}, "values": {"gap_slope_with_pressure_meV_per_GPa": null, "gap_slope_with_log_volume_eV": null, "least_direct_gap_slope_with_log_volume_eV": null, "log_moment_slope_with_log_volume": null, "hydrostatic_bulk_modulus_GPa": null}, "ground_state": {"method": "r²SCAN+U", "program": "dft", "energy_above_hull_meV_per_atom": 3, "band_gap_eV": 4.26, "magnetic_order": "antiferromagnetic"}, "notes_on_the_results": {"notes": ["Under pressure the structure rearranges, with atoms moving by up to 0.12 Å, so the numbers that follow may be far off, and don't count as results. With 2% less and more volume (steps of 0.02 in ln V), and the shape and atoms relaxed, in the same magnetic order, the pressure changes by +0.94 and −0.90 GPa, which is a bulk modulus of 46.0 GPa. Each 1% of volume changes a by 0.35%, b by 0.42% and c by 0.25%, and the angles too. The r²SCAN+U gap changes by +26 meV when squeezed and by −29 meV when stretched, so dE/d ln V is −1.38 eV and dE/dP is 29.9 meV per GPa. The least direct gap changes by +33 meV when squeezed and by −37 meV when stretched, so its dE/d ln V is −1.76 eV and its dE/dP is 38.3 meV per GPa. The integral of the spin density's size, which is 0.41 μB per atom, changes by −0.03% when squeezed and by +0.03% when stretched, so d ln m/d ln V is 0.01."]}, "run_times": {"this_property": ["r²SCAN+U relaxation in a fixed cell, 11 runs (48 atoms, 72 k-points, spin-polarised): from 2.4 min (4 steps) to 5.0 min (7 steps) on 16 vCPUs (AMD EPYC), summing to 44 min.", "r²SCAN+U single point with band energies, 3 runs (48 atoms, 72 k-points, bands at 65 k-points, spin-polarised): 84 to 99 s each on 16 vCPUs (AMD EPYC), summing to 4.6 min.", "Together these used 13 vCPU-hours."]}}